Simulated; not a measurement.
{"formula": "Sr2Pt4In3Ga", "space_group": "P-4m2", "property": "Bader charges", "method": {"name": "r²SCAN, with Bader's analysis of the density", "program": "our DFT code", "known_error": "In our tests on over 100 crystals, our DFT code's and VASP's mean charges of an element differed by 0.01 e in the median, and by about 0.3 e at most, in perchlorates, where our DFT code's match a calculation with all the electrons."}, "notes": ["Sites are numbered by element in the order of the structure's list, and are given only where an element's atoms differ by 0.05 e or more.", "A Bader charge is not an oxidation state: in a salt it's usually smaller, and in an alloy it also counts how the atoms share the space.", "Our own script averages the atoms' charges, and gives any maximum of the density on a bond between two like atoms of a non-metal or metalloid to those atoms.", "Electrons between the atoms, as in an electride, count as an atom's unless the density has a maximum there.", "The values leave out spin–orbit coupling."], "values": {"mean_charges_e": {"Sr": 1.46, "Pt": -1.25, "In": 0.56, "Ga": 0.41}, "charges_of_unlike_sites_e": {"Pt1": -1.09, "Pt2": -1.09, "Pt3": -1.41}, "mean_basin_volumes_Å3": {"Sr": 19.3, "Pt": 28.1, "In": 19.6, "Ga": 17.5}}, "structure": {"cell": {"a": 4.709, "c": 10.235}, "sites": [["Sr", "2g", 0, 0.5, 0.2412], ["Pt", "1a", 0, 0, 0], ["Pt", "1b", 0.5, 0.5, 0], ["Pt", "2g", 0, 0.5, 0.6159], ["In", "1c", 0.5, 0.5, 0.5], ["In", "2g", 0, 0.5, 0.8742], ["Ga", "1d", 0, 0, 0.5]], "relaxed_in": "r²SCAN", "starting_structure": "a calculated one from the Alexandria database"}, "ground_state": {"method": "r²SCAN", "program": "our DFT code", "energy_above_hull_meV_per_atom": 60, "magnetic_order": "none"}, "run_times": {"this_property": ["Our DFT code, r²SCAN single point with Bader charges (10 atoms, 384 k-points): 30 s on 4 vCPUs (AMD EPYC)."]}}